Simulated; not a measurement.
{"capacitor": "A film of wurtzite Al₀.₆₇Sc₀.₃₃N (0001), 8 cation planes thick, at the polar bulk's lattice, between Ti-ended TiN(111) electrodes, with Ga in place of all the outermost cations at the top face", "model": "It's a periodic stack at 0 K, which starts as one domain with abrupt, coherent interfaces, though the search may move their outermost anions. One slab of the electrode joins the film's top to the next image's bottom, which shorts the capacitor. The cell's area is 27.6 Å², each plane has 3 of the film's cations, and the electrodes are strained onto it. The alloy is one ordered arrangement, with the same composition in every layer, and its rarer cations in zigzag chains of neighbours across the film, so its gap can differ from a random alloy's. Unless a change is named, the film starts stoichiometric, in whole bilayers. Polarisation is counted from the flat, layered form's, so it points to the metal-polar face.", "method": "Plane-wave PAW DFT in VASP 6.6.1 at 520 eV, with 6 irreducible k-points, Gaussian smearing of 0.15 eV and no spin. For each face the learned potential PET-MAD proposed structures, from a basin-hopping search of the registry and the outermost atoms' places, at one orientation of the electrode. Where it found several low ones, they were ranked by three DFT steps each, in a film of 6 cation planes whose middle was held as in the bulk. The whole stack's atoms and its third cell vector were then relaxed in r²SCAN+rVV10, with PET-MAD proposing the steps. Every other method is a single point on that structure. A barrier is the distance from the Fermi level to the film's band edge, extrapolated to its outermost cations along the straight line of the electrostatic potential at its middle's atoms, whose slope is the field. In a polar (001) fluorite that line is fitted with a tail from each face, which falls to 31% a plane, so its field is the one that the middle would have without the faces' distortions. r²SCAN+rVV10's edges are those of a crystal that repeats the film's middle, on a Γ-centred mesh and without spin–orbit coupling. Each other method's edges are those, moved by its difference from r²SCAN+rVV10 in the bulk. r²SCAN+rVV10, PBEsol, LDA and RPBE, whose gaps are too small, are each self-consistent in the whole stack. The values with HSE06's edges keep r²SCAN+rVV10's potential and Fermi level in the stack. The polarisation is the Berry phase of the crystal that repeats the middle, and the displacement field adds the electrons' response to the film's field, by PBEsol's optical permittivity. A layer's offset is null where it lacks a fifth or more of the bulk's anions. A contact is a pair within 1.2 times the sum of its covalent radii, and isn't a bond where anions lie between two metals.", "known_errors": "These ideal interfaces miss our marks against measured ones, which are rough, oxidised and full of defects. Our 52 barriers with HSE06's edges are a mean of 0.6 eV (28%) off, counting three that we couldn't calculate as wholly wrong, and their changes between electrodes 0.47 eV (94%), with 71% of signs right. In GaN the Fermi level always came out too near the valence band, by up to 1.2 eV. In our own tests, HSE06 in the whole stack differed from its edges alone by a mean of 0.15 eV, and by up to 0.7 (25%). An electrode twice as thick moved two stacks' barriers by up to 0.07 eV (3%), and Quantum ESPRESSO matched VASP's PBEsol barriers to a mean of 0.01 eV (under 1%). The barriers' changes on switching also miss our mark. Eight are a mean of 0.7 eV (130%) from measured ones, which is worse than guessing no change. SrRuO₃'s screening length on BaTiO₃ is 2.1 and 3.4 times two measured ones. An electrode twice as thick moved two stacks' changes by 0.05 eV (14 and 10%). The four built-in voltages that we checked against measurements were a mean of 1.3 V (about 190%) off, and two had the wrong sign. These energies have no measured values to be checked against. Faces of nearly the same energy can have very different barriers, and the search can miss a lower one. Between HfO₂, Hf₀.₅Zr₀.₅O₂ and ZrO₂ on one electrode, beyond the usual shift between those films, 30% of the barriers differed by over 0.25 eV (14% of their mean), and the worst by 2.5 eV, which can reverse the change on switching. So such a difference may come from the face that was found, and not from the film or electrode.", "doubts": ["The electrode is strained by up to 5.6%.", "Some of these results are doubtful; see the notes after them."], "the_film's_bulk": {"lattice": "stress-free", "atoms_in_its_cell": 12, "that_cell's_r²SCAN+rVV10_edges_A": [5.636, 5.657, 4.96], "angles_deg": [90.0, 90.0, 119.9], "gaps_eV": {"r²SCAN+rVV10": 3.28, "PBEsol": 2.8, "LDA": 2.75, "RPBE": 2.94, "TASK": 3.93, "HSE06": 4.2}, "the_polar_phase's_r²SCAN+rVV10_polarisation_across_the_film_uC_per_cm2": 106.3, "its_PBEsol_optical_permittivity": 5.7}, "the_electrodes": {"crystal": "rock-salt TiN", "face": "Ti-ended TiN(111)", "r²SCAN+rVV10_bulk_a_b_c_A": [4.222, 4.222, 4.222], "principal_strains_to_fit_the_film_percent": [-5.1, -5.6], "atomic_planes": 7, "atoms_in_its_first_plane": {"Ti": 4}}, "on_switching": {"about": "Each polarity has its own lowest interfaces, so these include any change in their bonding or registry, which a real electrode may not follow. The effective screening length is ε₀ times the barrier's change over the displacement field's, and is negative where that bonding outweighs the imperfect screening.", "the_bottom_electrode": {"electron_barrier_with_the_polarisation_pointing_away_less_towards_it_eV": {"r²SCAN+rVV10": -1.36, "PBEsol": -1.28, "LDA": -1.25, "RPBE": -1.31, "the_methods_agree_in_sign": "yes", "PBEsol_on_a_finer_k-mesh": -1.29}, "r²SCAN+rVV10_effective_screening_length_A": -0.052}, "the_top_electrode": {"electron_barrier_with_the_polarisation_pointing_away_less_towards_it_eV": {"r²SCAN+rVV10": -1.37, "PBEsol": -1.17, "LDA": -1.12, "RPBE": -1.24, "the_methods_agree_in_sign": "yes", "PBEsol_on_a_finer_k-mesh": -1.18}, "r²SCAN+rVV10_effective_screening_length_A": -0.052}, "built-in_voltage_as_the_top's_electron_barrier_less_the_bottom's_interpolated_to_no_displacement_field_V": {"r²SCAN+rVV10": -1.14, "PBEsol": -1.04, "LDA": -1.05, "RPBE": -1.07, "the_methods_agree_in_sign": "yes"}, "mean_of_the_two_electron_barriers_upwards_less_downwards_eV": {"r²SCAN+rVV10": 0.01, "PBEsol": -0.05, "LDA": -0.07, "RPBE": -0.03, "the_methods_agree_in_sign": "too close to tell"}, "energy_polarised_upwards_less_downwards_J_per_m2": {"r²SCAN+rVV10": -1.41, "PBEsol": -1.46, "LDA": -1.63, "RPBE": -1.22, "the_methods_agree_in_sign": "yes", "PBEsol_on_a_finer_k-mesh": -1.46}, "r²SCAN+rVV10_voltage_on_the_top_electrode_that_would_make_both_equally_stable_to_first_order_V": 0.6}, "what_the_change_does": {"about": "These are against the same capacitor with no change. The changed face was searched afresh, so they include any change in its reconstruction or registry, which can outweigh a small change's own effect.", "without_the_change": "It stays polar, with 106% of the bulk's polarisation across its middle.", "polarised_upwards": {"outcome": "It stays polar, with 99% of the bulk's polarisation across its middle.", "shift_of_the_top's_electron_barrier_eV": {"r²SCAN+rVV10": -1.17, "PBEsol": -1.09, "LDA": -1.09, "RPBE": -1.1, "the_methods_agree_in_sign": "yes"}}, "polarised_downwards": {"outcome": "It stays polar, with 113% of the bulk's polarisation across its middle.", "shift_of_the_top's_electron_barrier_eV": {"r²SCAN+rVV10": -1.5, "PBEsol": -1.31, "LDA": -1.29, "RPBE": -1.37, "the_methods_agree_in_sign": "yes"}}}, "polarised_upwards": {"outcome": "It stays polar, with 99% of the bulk's polarisation across its middle.", "between_the_outermost_cation_planes_A": 17.5, "barriers_at_the_bottom_and_top_eV": {"HSE06's edges on r²SCAN+rVV10's line-up": {"for_electrons": [0.84, 0.95], "for_holes": [3.29, 3.19]}, "r²SCAN+rVV10": {"for_electrons": [0.5, 0.61], "for_holes": [2.72, 2.61]}, "PBEsol": {"for_electrons": [0.35, 0.42], "for_holes": [2.38, 2.32]}, "LDA": {"for_electrons": [0.33, 0.37], "for_holes": [2.36, 2.32]}, "RPBE": {"for_electrons": [0.43, 0.52], "for_holes": [2.46, 2.36]}, "PBEsol_on_a_finer_k-mesh": {"for_electrons": [0.34, 0.43], "for_holes": [2.4, 2.31]}}, "r²SCAN+rVV10_in_the_middle": {"upward_polarisation_of_its_structure_at_no_field_uC_per_cm2": 105.7, "upward_displacement_field_uC_per_cm2": 106.0, "strain_across_the_film_percent": 0.3}, "r²SCAN+rVV10_cation_planes_from_the_bottom": {"height_A": [0.0, 2.45, 4.93, 7.42, 9.91, 12.38, 14.84, 17.5], "cations'_offset_above_their_layer's_anions_A": [0.61, 0.5, 0.5, 0.51, 0.51, 0.49, 0.5, -1.16], "that_offset_in_the_bulk_A": [0.5, 0.5, 0.5, 0.5, 0.5, 0.5, 0.5, 0.5], "states_at_the_Fermi_level_per_eV_and_cation": [0.063, 0.0082, 0.0011, 0.00021, 0.00047, 0.0021, 0.013, 0.072], "cations'_mean_Bader_charge_e": [2.15, 2.24, 2.24, 2.24, 2.24, 2.24, 2.15, 0.24]}, "r²SCAN+rVV10_interfaces": {"bottom": {"outermost_cations_to_the_electrode's_first_plane_A": 2.45, "that_plane's_buckling_A": 0.08, "outermost_non-metals'_heights_beyond_those_cations_A": {"N": [0.16, 0.82, 0.85]}, "contacts_from_the_film_to_the_electrode": [{"pair": "N–Ti", "per_nm2": 25.3, "shortest_and_mean_A": [2.25, 2.31]}, {"pair": "Al–Ti", "per_nm2": 14.5, "shortest_and_mean_A": [2.62, 2.86]}, {"pair": "Sc–Ti", "per_nm2": 14.5, "shortest_and_mean_A": [2.68, 3.18]}], "Bader_charge_of_the_electrode's_nearer_half_e_per_nm2": 5.79, "outermost_non-metals'_mean_Bader_charges_e": {"N": -2.2}, "search": "Of 192 structures relaxed on PET-MAD, no other was distinct and low enough to try in DFT."}, "top": {"outermost_cations_to_the_electrode's_first_plane_A": 2.45, "that_plane's_buckling_A": 0.02, "outermost_non-metals'_heights_beyond_those_cations_A": {"N": [1.16, 1.16, 1.16]}, "contacts_from_the_film_to_the_electrode": [{"pair": "N–Ti", "per_nm2": 32.6, "shortest_and_mean_A": [2.07, 2.07]}, {"pair": "Ga–Ti", "per_nm2": 25.3, "shortest_and_mean_A": [2.58, 2.85]}], "the_film_is_reconstructed_here": "Its last bilayer has flipped over, with N outside its cations, and its outermost cations lie up to 1.9 Å from the bulk's sites.", "this_face_has_reacted": "The electrode took 3 of the film's N in each cell, against 3 of its cations in a plane.", "Bader_charge_of_the_electrode's_nearer_half_e_per_nm2": 11.5, "outermost_non-metals'_mean_Bader_charges_e": {"N": -1.68}, "search": "Of 192 structures relaxed on PET-MAD, no other was distinct and low enough to try in DFT."}}, "r²SCAN+rVV10_structure": {"formula": "N36Sc7Al14Ga3Ti16", "cell_A": [[5.636, 0.0, 0.0], [-2.818, 4.905, 0.0], [-0.31, -2.428, 29.888]], "atoms_x_y_z_A": "Ti 1.74 3.25 -4.90; Ti 3.14 0.79 -4.90; Ti 0.34 0.80 -4.89; Ti -1.08 3.27 -4.89; N 4.55 1.62 -3.68; N 3.15 4.11 -3.66; N 0.32 4.06 -3.65; N 1.76 1.62 -3.64; Ti 1.73 4.90 -2.48; Ti 3.16 2.51 -2.47; Ti 0.32 2.42 -2.47; Ti -1.07 4.89 -2.40; N 1.72 3.12 -0.85; N 4.54 1.78 -0.82; N 1.97 0.00 -0.16; Al -0.04 3.24 -0.01; Al 2.79 1.66 -0.01; Sc 2.72 4.90 0.02; N 0.14 3.06 1.84; N 2.96 1.85 1.84; N 5.49 0.00 2.19; Sc 1.98 0.00 2.30; Al -0.93 1.70 2.53; Al 1.89 3.21 2.53; N -1.02 1.81 4.39; N 1.80 3.10 4.39; N 2.07 0.01 4.51; Sc 5.61 0.01 4.81; Al 0.03 3.25 4.98; Al 2.85 1.67 4.99; N 0.10 3.14 6.86; N 2.91 1.77 6.86; N 5.52 0.00 7.00; Sc 1.94 0.00 7.39; Al -0.93 1.67 7.43; Al 1.89 3.24 7.43; N -1.01 1.77 9.32; N 1.81 3.14 9.32; N 2.02 0.01 9.57; Sc 5.57 0.01 9.89; Al 0.04 3.21 9.92; Al 2.85 1.70 9.92; N 2.95 1.82 11.79; N 0.13 3.10 11.80; N 5.50 0.01 12.08; Sc 2.00 0.01 12.25; Al -0.94 1.71 12.45; Al 1.88 3.20 12.45; N -1.02 1.81 14.34; N 1.81 3.10 14.34; N 2.09 0.01 14.35; Sc 0.01 0.01 14.65; Al 0.02 3.28 14.93; Al 2.84 1.64 14.94; Ga 0.02 0.01 17.39; Ga 0.02 3.27 17.47; Ga 2.83 1.64 17.65; N 0.01 1.62 18.66; N -1.40 4.11 18.66; N 1.45 4.10 18.67; Ti 1.40 2.48 19.95; Ti 0.03 4.87 19.95; Ti -1.35 2.48 19.96; Ti 0.03 0.01 19.97; N 4.24 0.83 21.17; N 0.02 3.28 21.18; N 1.44 0.83 21.18; N 2.84 3.27 21.18; Ti 0.02 1.65 22.41; Ti 1.43 4.10 22.41; Ti -1.38 4.09 22.41; Ti 2.84 1.65 22.43; N 0.02 0.01 23.70; N -1.39 2.46 23.71; N 1.43 2.46 23.72; N 2.84 0.01 23.72"}}, "polarised_downwards": {"outcome": "It stays polar, with 113% of the bulk's polarisation across its middle.", "between_the_outermost_cation_planes_A": 17.62, "barriers_at_the_bottom_and_top_eV": {"HSE06's edges on r²SCAN+rVV10's line-up": {"for_electrons": [2.21, -0.42], "for_holes": [2.31, 4.94]}, "r²SCAN+rVV10": {"for_electrons": [1.87, -0.76], "for_holes": [1.73, 4.36]}, "PBEsol": {"for_electrons": [1.63, -0.75], "for_holes": [1.48, 3.86]}, "LDA": {"for_electrons": [1.59, -0.75], "for_holes": [1.48, 3.82]}, "RPBE": {"for_electrons": [1.74, -0.72], "for_holes": [1.52, 3.98]}, "PBEsol_on_a_finer_k-mesh": {"for_electrons": [1.63, -0.75], "for_holes": [1.49, 3.86]}}, "upward_field_in_the_film_MV_per_cm": {"r²SCAN+rVV10": -14.9, "PBEsol": -13.5, "LDA": -13.3, "RPBE": -14.0}, "r²SCAN+rVV10_in_the_middle": {"upward_polarisation_of_its_structure_at_no_field_uC_per_cm2": -119.9, "upward_displacement_field_uC_per_cm2": -127.4, "strain_across_the_film_percent": 1.6}, "r²SCAN+rVV10_cation_planes_from_the_bottom": {"height_A": [0.0, 2.54, 5.04, 7.56, 10.08, 12.6, 15.12, 17.62], "cations'_offset_above_their_layer's_anions_A": [-0.61, -0.57, -0.58, -0.58, -0.58, -0.58, -0.56, -0.87], "that_offset_in_the_bulk_A": [-0.5, -0.5, -0.5, -0.5, -0.5, -0.5, -0.5, -0.5], "states_at_the_Fermi_level_per_eV_and_cation": [0.022, 0.0063, 0.001, 0.00052, 0.0025, 0.012, 0.028, 0.056], "cations'_mean_Bader_charge_e": [1.72, 2.23, 2.24, 2.24, 2.24, 2.24, 2.23, 1.21]}, "r²SCAN+rVV10_interfaces": {"bottom": {"outermost_cations_to_the_electrode's_first_plane_A": 2.62, "that_plane's_buckling_A": 0.2, "outermost_non-metals'_heights_beyond_those_cations_A": {"N": [-0.63, -0.63, -0.55]}, "contacts_from_the_film_to_the_electrode": [{"pair": "Sc–Ti", "per_nm2": 25.3, "shortest_and_mean_A": [2.77, 3.69]}, {"pair": "Al–Ti", "per_nm2": 21.7, "shortest_and_mean_A": [3.02, 3.04]}], "Bader_charge_of_the_electrode's_nearer_half_e_per_nm2": -0.18, "outermost_non-metals'_mean_Bader_charges_e": {"N": -2.24}, "search": "PET-MAD relaxed 192 structures, and DFT tried 4. In J/m² over the chosen one they had 0.00, 0.58, 0.59, 0.72 in r²SCAN+rVV10, roughly, and 0.00, 0.15, 0.19, 0.21 on PET-MAD."}, "top": {"outermost_cations_to_the_electrode's_first_plane_A": 2.36, "that_plane's_buckling_A": 0.07, "outermost_non-metals'_heights_beyond_those_cations_A": {"N": [0.8, 0.9, 0.92]}, "contacts_from_the_film_to_the_electrode": [{"pair": "N–Ti", "per_nm2": 32.6, "shortest_and_mean_A": [2.15, 2.21]}, {"pair": "Ga–Ti", "per_nm2": 25.3, "shortest_and_mean_A": [2.54, 2.78]}], "this_face_has_reacted": "The electrode took 3 of the film's N in each cell, against 3 of its cations in a plane.", "Bader_charge_of_the_electrode's_nearer_half_e_per_nm2": 9.4, "outermost_non-metals'_mean_Bader_charges_e": {"N": -1.69}, "search": "PET-MAD relaxed 192 structures, and DFT tried 4. In J/m² over the chosen one they had 0.00, 0.13, 0.06, 0.25 in r²SCAN+rVV10, roughly, and 0.00, 0.12, 0.15, 0.17 on PET-MAD."}}, "r²SCAN+rVV10_structure": {"formula": "N36Ga3Al14Sc7Ti16", "cell_A": [[5.636, 0.0, 0.0], [-2.818, 4.905, 0.0], [0.536, -2.309, 30.084]], "atoms_x_y_z_A": "N -0.50 2.49 -6.37; N 2.32 2.49 -6.35; N 3.73 0.04 -6.35; N 0.91 0.04 -6.35; Ti 2.31 0.86 -5.07; Ti 0.91 3.30 -5.06; Ti -0.49 0.86 -5.06; Ti 3.73 3.31 -5.05; N 3.74 1.69 -3.82; N -0.52 4.13 -3.81; N 2.33 4.12 -3.81; N 0.91 1.67 -3.80; Ti 3.72 0.04 -2.75; Ti -0.49 2.51 -2.59; Ti 2.32 2.48 -2.59; Ti 0.87 0.05 -2.55; Al -1.86 3.28 -0.01; Al 0.96 1.69 -0.01; Sc 3.74 0.03 0.02; N 0.20 0.03 0.55; N 2.74 1.83 0.63; N -0.08 3.14 0.63; Al 2.81 1.72 2.50; Al -0.01 3.25 2.50; Sc 0.08 0.03 2.61; N 3.60 0.03 2.98; N -1.78 3.14 3.17; N 1.04 1.83 3.17; Al -1.86 3.25 5.03; Al 0.96 1.72 5.03; Sc 3.69 0.03 5.07; N 0.15 0.03 5.49; N 2.74 1.81 5.69; N -0.08 3.16 5.69; Al 2.81 1.71 7.55; Al 0.00 3.26 7.55; Sc 0.07 0.03 7.59; N 3.62 0.03 8.02; N -1.79 3.16 8.20; N 1.03 1.81 8.20; Al -1.86 3.26 10.07; Al 0.96 1.71 10.07; Sc 3.70 0.04 10.11; N 0.15 0.04 10.55; N -0.08 3.16 10.71; N 2.74 1.82 10.73; Al -0.01 3.26 12.56; Al 2.81 1.71 12.59; Sc 0.07 0.03 12.64; N 3.61 0.03 13.07; N -1.77 3.16 13.23; N 1.03 1.83 13.23; Al -1.85 3.24 15.09; Al 0.95 1.70 15.09; Sc 0.87 4.90 15.16; N 0.16 0.01 15.51; N 2.73 1.79 15.68; N -0.10 3.11 15.85; Ga 0.08 0.09 17.45; Ga 2.82 1.80 17.59; Ga -0.07 3.04 17.82; N 4.36 1.06 18.42; N 1.40 1.00 18.52; N 2.90 3.45 18.54; Ti 2.86 0.19 19.94; Ti 1.47 2.64 19.98; Ti 0.05 0.19 19.98; Ti -1.39 2.63 20.02; N 0.04 3.46 21.20; N 4.26 0.99 21.21; N 1.46 1.00 21.22; N 2.86 3.46 21.23; Ti 0.04 1.83 22.44; Ti -1.36 4.27 22.45; Ti 1.44 4.27 22.45; Ti 2.86 1.82 22.47"}}, "notes_on_the_results": {"doubts": ["With the film polarised upwards, the top face reacted in the search and isn't abrupt, as the electrode took 3 of the film's N in each cell, against 3 of its cations in a plane.", "With the film polarised downwards, the top face reacted in the search and isn't abrupt, as the electrode took 3 of the film's N in each cell, against 3 of its cations in a plane.", "With the film polarised downwards, in r²SCAN+rVV10 a band edge at a face is past the Fermi level, so carriers have spilled into the film. "]}, "run_times": ["r²SCAN+rVV10 relaxation of the film's bulk crystal in VASP (12 atoms): 1,844 s on 32 vCPUs (AMD EPYC).", "r²SCAN+rVV10, PBEsol, LDA, RPBE, TASK band edges of the film's bulk crystal in VASP (12 atoms): 82 s on 32 vCPUs (Intel Xeon).", "HSE06 band edges of the film's bulk crystal in VASP (12 atoms): 927 s on 32 vCPUs (AMD EPYC).", "r²SCAN+rVV10 Berry phases and PBEsol optical permittivity of the film's bulk crystal in VASP (12 atoms): 672 s on 32 vCPUs (AMD EPYC).", "r²SCAN+rVV10 relaxation of an electrode's bulk crystal in VASP (8 atoms): 752 s on 16 vCPUs (AMD EPYC).", "search for an interface's structure with the learned potential PET-MAD, 4 runs (52 atoms): 140 to 240 s each on 32 vCPUs (Intel Xeon).", "first relaxation of a capacitor with the learned potential PET-MAD, 11 runs (64 to 76 atoms): 14 to 19 s each on 8 vCPUs (AMD EPYC, Intel Xeon).", "r²SCAN+rVV10 relaxation of a capacitor in VASP, with steps from PET-MAD, 11 runs (64 to 76 atoms): 960 to 2,969 s each on 32 vCPUs (AMD EPYC, Intel Xeon).", "r²SCAN+rVV10 single point of a capacitor in VASP, with Bader charges by critic2, 3 runs (76 atoms): 475 to 850 s each on 32 vCPUs (AMD EPYC).", "PBEsol, LDA, RPBE single points of a capacitor in VASP, 3 runs (76 atoms): 489 to 744 s each on 32 vCPUs (AMD EPYC).", "PBEsol single point of a capacitor in VASP, 3 runs (76 atoms): 373 to 584 s each on 32 vCPUs (AMD EPYC).", "r²SCAN+rVV10 single point of a capacitor with spin in VASP, 3 runs (76 atoms): 1,116 to 1,476 s each on 32 vCPUs (AMD EPYC, Intel Xeon).", "single points of a capacitor in VASP, with no result, 2 runs: 1,269 to 1,462 s each on 32 vCPUs (AMD EPYC).", "r²SCAN+rVV10 band edges and Berry phase of a crystal that repeats the film's middle in VASP, 3 runs (12 atoms): 76 to 117 s each on 32 vCPUs (AMD EPYC).", "TASK single point of a capacitor in VASP (76 atoms): 473 s on 32 vCPUs (Intel Xeon)."]}